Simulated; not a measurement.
{"formula": "Pt2CuAu8", "space_group": "C2/m", "property": "orbital make-up of the electronic states", "method": {"name": "r²SCAN, with Löwdin's projections of the states", "program": "our DFT code", "known_error": "In our tests on 61 crystals, our DFT code and VASP agreed within 0.05 eV on a centre and 1 point on a share nine times in ten, but another choice of orbitals often changes a share by 10 to 60% of itself, and typically moves a centre by 0.1 eV, or by 0.3 for an early metal's d and 0.7 for a metal's p."}, "notes": ["Our DFT code projects the states on free atoms' orbitals, made orthogonal by Löwdin's method, and our own script averages over energy, so counts and shares are approximate.", "A shell's centre is the mean energy of the middle 80% of its filled states, over all its element's atoms, and its marks are the means around their 10% and 90% points. Its count includes its share of the bonds, so a formally empty shell has one too.", "Energies are from the Fermi level, and states are counted down to −12 eV. A shell may have gaps between its marks, so its centre is a mean and needn't be a level. Weight in a distant band can pull a mark far out, and the centre too.", "Densities of states are of both spins, and are converged to about 5%, except beside narrow peaks and in dips. Those at the Fermi level are averaged over about 0.1 eV, so beside a steep edge they take in its tail.", "These states are calculated without spin–orbit coupling, which would split Au 5d and Pt 5d."], "caution": "Some of these results are doubtful; see the notes after them.", "structure": {"cell": {"a": 14.608, "b": 4.06, "c": 6.351, "beta": 104.67}, "sites": [["Pt", "4i", 0.2736, 0, 0.3674], ["Cu", "2a", 0, 0, 0], ["Au", "4i", 0.0908, 0, 0.4497], ["Au", "4i", 0.1803, 0, 0.9108], ["Au", "4i", 0.3645, 0, 0.8172], ["Au", "4i", 0.4548, 0, 0.2636]], "relaxed_in": "r²SCAN", "starting_structure": "a calculated one from the Alexandria database"}, "values": {"filled_shells": {"Pt 5d": {"electrons_per_atom": 9.2, "centre_eV": -2.57, "lower_mark_eV": -5.6, "upper_mark_eV": -0.8}, "Cu 3d": {"electrons_per_atom": 9.8, "centre_eV": -2.27, "lower_mark_eV": -3.9, "upper_mark_eV": -1.6}, "Au 5d": {"electrons_per_atom": 9.7, "centre_eV": -4.4, "lower_mark_eV": -6.4, "upper_mark_eV": -2.0}}, "states_at_the_fermi_level_per_eV_per_atom": 0.32, "mean_states_per_eV_per_atom_in_ranges_from_the_fermi_level": {"−1.5 to 0 eV": 0.75, "−0.3 to 0 eV": 0.32, "0 to 0.3 eV": 0.32, "0 to 1.5 eV": 0.29}, "shares_at_the_fermi_level_percent": {"Pt 5d": 29, "Au 5d": 22, "Cu 3d": 3, "the rest": 46}, "states_at_the_fermi_level_per_eV_per_atom_of_its_element": {"Pt 5d": 0.5, "Cu 3d": 0.09, "Au 5d": 0.096}}, "ground_state": {"method": "r²SCAN", "program": "our DFT code", "energy_above_hull_meV_per_atom": 48, "magnetic_order": "none"}, "notes_on_the_results": {"notes": ["Within 1.5 eV of the Fermi level the density of states, per eV and atom and averaged over about 0.1 eV, is highest (1.42) at −1.15 eV. Within 1.5 eV of the Fermi level it is lowest (0.26) at +1.05 eV.", "The rest of the states lies in shells that aren't named, such as most elements' outer s, or in no orbital, as between the atoms. At the Fermi level it is so large that the named shells are a poor description. Most metals' empty p shells aren't projected on, so their neighbours' counts and shares take in part of that weight."]}, "run_times": {"this_property": ["Our DFT code, r²SCAN single point with density of states (11 atoms, 486 k-points, 3,179-point k-mesh for the density of states): 3.3 min on 16 vCPUs (Intel Xeon)."]}}